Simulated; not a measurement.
{"step": "Ru(CH2CHCHCH2)* → Ru(CH2CHCHCH)* + H*", "covered_by": "O*, 12 in the cell, or 11.8 a nm²", "face": "Ru(0001)", "about": "Part of a network of reactions for the thermal atomic layer deposition of Ru on itself. The slab was cut from the crystal at rev-vdW-DF2's lattice (a = 2.711, c = 4.276 Å), and is 6.4 Å thick, with its lowest 50% of atoms held. In rev-vdW-DF2's tests of this slab with Cl, CO and an adatom, a finer k-mesh than the energies' moved an energy of adsorption by up to 0.01 eV (0.5%), a wider cell (where the site was the same) by 0.01 eV (0.6%), and more held layers by 0.07 eV (3.3%), where the percentages are of those energies' mean size.", "method": "Plane-wave PAW DFT in our DFT code. rev-vdW-DF2 made the structures and vibrations, from starts that learned potentials proposed, and r²SCAN+rVV10, optB88-vdW and RPBE are single points on those structures. optB88-vdW is close kin to rev-vdW-DF2, so their agreement shows little. RPBE has no dispersion, so it binds large fragments too weakly, to the slab and to each other. A star marks what is adsorbed. Energies are electronic, with no zero-point energy unless they say so. PET-MAD ran with D3 dispersion. The slab is Ru64, with its lowest 32 atoms held, in a cell of 1.02 nm² by 25 Å, with a dipole correction. Its k-mesh is 2×2 shifted for structures and 3×3 shifted for energies, which are extrapolated from a Gaussian smearing of 0.2 eV. Each energy had a search for lower electronic states. rev-vdW-DF2's also tested for a magnet, and the other methods have spin only where it found one. In a bond or a structure the slab's atoms are marked (s) and the layer's (l), and z is from the slab's highest atom under the layer alone. Atoms count as bonded within 1.22 times the sum of their covalent radii plus 0.1 Å, and hollows of different stacking aren't told apart. Wavenumbers are with the slab held still, so by the reduced mass the stretch of a bond to one of its atoms is too low, by up to about half where that atom is much the lighter. The layer is held still too, so the stretch of a heavy atom's bond to one of its light atoms can be several times too low. The layer's copies are spectators, and whatever the equation names is added to them. Every structure has that same count, which stay whole on the slab but are arranged anew, and its energy is taken against the layer alone, as its own search arranged it, which needn't be the lowest way. What is added can squeeze the spectators into the rest of a small cell, which can cost more than on a wide face at this coverage. Only a metal atom that is added, bare or in a complex, may bond to spectators, and not if one of its ligands is their like. Any other bond to one counts as another species, and so as another step. Whether such a layer would form, or last at a process's temperature, isn't tested here. Each reactant and product is at its lowest found, in a cell of its own with the whole layer.", "the_layer_alone_in_rev-vdW-DF2": {"copies_by_their_bonds": {"O to 3 Ru": 12}}, "search": "The learned potential PET-MAD began 18 scans and 40 guesses with the bonds half made, tried tops in 80 further arrangements of the spectators, and refined the lowest. A further search put DFT's top on the clean face among the spectators. DFT tried only the lowest few paths, and a lower one may exist. Moves between sites, of the spectators too, are taken to be faster than the step.", "known_errors": ["Against 15 barriers of small molecules on Ru, Rh, Ir and NiAl, derived from measurements (three are those of functionals that match molecular beams, one of them RPBE), the mean absolute error was 0.41 eV (46% of the mean size) in rev-vdW-DF2, 0.50 (55%) in r²SCAN+rVV10, 0.35 (39%) in optB88-vdW and 0.16 (18%) in RPBE. On average rev-vdW-DF2 put the 7 from the gas 0.56 eV (77%) too low, the 5 splittings on the surface 0.29 eV (31%) too low and the 3 recombinations 0.28 eV (22%) too high. In rev-vdW-DF2, 29 differences between them of over 0.2 eV (0.87 on average) were 58% off, and 86% had the right sign. So rev-vdW-DF2 missed our pass mark (0.2 eV and 25%, with differences under 50% off and 85% right in sign). RPBE met it. Trends between faces are barely tested. No measured case had a halogen, a precursor or a large ligand, or was on Mo or a silicide.", "In all 26 whole reactions that were checked against tabulated enthalpies (of metal halides, carbonyls and RuO₄), all four methods put the way from the gaseous precursor to the film too far uphill, by a mean 1.6 to 1.9 eV a molecule (47% to 57% of the mean size). Their spread doesn't show this error, and how it's shared among the steps is unknown.", "That check is of clean faces. Among spectators only two values were checked, water's binding among O on Ru and CO's barrier to burning among O on Rh (with 0.44 of a layer, against the measured 0.5), and the mean absolute error was 0.18 eV (20% of the mean size) in rev-vdW-DF2, 0.33 (37%) in r²SCAN+rVV10, 0.18 (21%) in optB88-vdW and 0.27 (30%) in RPBE. These are too few for a pass.", "A lower arrangement may exist. A fragment that is no step's reactant has seldom had such a start.", "Of 161 random states and tops on covered faces, a search twice as long from another seed found one lower by over 0.1 eV for 29 (18%), by 1.12 eV at most, and only a higher one for 25. It found one for 1 of the 2 that had none.", "In 14 random cases with no spin in the narrower cells, VASP's r²SCAN+rVV10 gave the saddles' heights over their two ends within 0.008 eV of this program's on average (1.0% of their mean size), and 0.04 eV at worst."], "outcome": "The top is a saddle that was converged on DFT's forces, with a negative curvature along its mode. DFT relaxations from its two sides gave the structures before and after it. Those could stop at 0.05 eV/Å, so either may be a shelf and no true minimum.", "top_above_the_reactants_eV": {"covered": {"rev-vdW-DF2": 1.3, "r²SCAN+rVV10": 1.31, "optB88-vdW": 1.47, "RPBE": 1.48, "range": "0.18 eV, 13% of their mean size (0.17 eV without RPBE)"}, "clean": {"rev-vdW-DF2": 0.35, "r²SCAN+rVV10": 0.37, "optB88-vdW": 0.4, "RPBE": 0.51}}, "top_above_the_products_eV": {"covered": {"rev-vdW-DF2": 0.47, "r²SCAN+rVV10": 0.47, "optB88-vdW": 0.59, "RPBE": 0.65, "range": "0.18 eV, 33% of their mean size (0.12 eV without RPBE)"}, "clean": {"rev-vdW-DF2": 0.63, "r²SCAN+rVV10": 0.67, "optB88-vdW": 0.62, "RPBE": 0.63}}, "reaction_energy_eV": {"covered": {"rev-vdW-DF2": 0.83, "r²SCAN+rVV10": 0.84, "optB88-vdW": 0.88, "RPBE": 0.84, "range": "0.05 eV, 6% of their mean size (0.05 eV without RPBE)", "signs": "agree"}, "clean": {"rev-vdW-DF2": -0.28, "r²SCAN+rVV10": -0.3, "optB88-vdW": -0.22, "RPBE": -0.12}}, "rise_of_the_top_from_the_clean_face_eV": {"rev-vdW-DF2": 1.8, "r²SCAN+rVV10": 1.81, "optB88-vdW": 1.7, "RPBE": 1.74, "range": "0.11 eV, 6% of their mean size (0.11 eV without RPBE)", "signs": "agree"}, "rates": {"about": "By transition-state theory, at kT/h over the highest in free energy of the top and the two sides, with no tunnelling, diffusion or count of equivalent paths. Where two fragments meet, a constant is per site, and is to be multiplied by both coverages. The adsorbate's atoms vibrate harmonically on a rigid slab, with imaginary modes and those under 50 cm⁻¹ raised to that, which understates the entropy of what is loosely bound. They leave out the layer's own vibrations and the entropy of its arrangements.", "°C": [200, 300, 400], "forward": {"rev-vdW-DF2_zero_point_change_to_the_top_eV": -0.18, "rev-vdW-DF2_prefactor_over_the_top_at_300_°C_per_s": "2.7e+12", "log10_rate_constant_per_s": {"rev-vdW-DF2": [0.4, 2.5, 4.1], "r²SCAN+rVV10": [0.3, 2.5, 4.0], "optB88-vdW": [-1.4, 1.0, 2.8], "RPBE": [-1.5, 0.9, 2.7], "range": [1.9, 1.6, 1.4], "range_without_RPBE": [1.8, 1.5, 1.3]}}, "backward": {"rev-vdW-DF2_zero_point_change_to_the_top_eV": -0.03, "rev-vdW-DF2_prefactor_over_the_top_at_300_°C_per_s": "4.4e+12", "log10_rate_constant_per_s": {"rev-vdW-DF2": [7.9, 8.8, 9.4], "r²SCAN+rVV10": [8.0, 8.8, 9.4], "optB88-vdW": [6.7, 7.7, 8.5], "RPBE": [6.0, 7.2, 8.1], "range": [2.0, 1.6, 1.3], "range_without_RPBE": [1.3, 1.1, 0.9]}}}, "in_rev-vdW-DF2": {"apart": {"Ru(CH2CHCHCH2)*": "Ru to 4 Ru; Ru to a spectator's O", "Ru(CH2CHCHCH)*": "Ru to 3 Ru; Ru to a spectator's O", "H*": "H to 3 Ru"}, "along_the_path": {"before": {"eV_against_the_top_on_the_structures_mesh": -0.91, "parting_C2–H3_Å": 1.09, "bonded": "Ru to 3 Ru; Ru to a spectator's O"}, "top": {"eV_against_the_top_on_the_structures_mesh": 0.0, "parting_C2–H3_Å": 1.64, "bonded": "Ru to 3 Ru; C to 1 Ru; H to 2 Ru; Ru to a spectator's O"}, "after": {"eV_against_the_top_on_the_structures_mesh": -0.18, "parting_C2–H3_Å": 2.23, "bonded": "Ru to 3 Ru; C to 1 Ru; H to 3 Ru; Ru to a spectator's O"}}, "at_the_top": {"bonds_to_the_slab_Å": {"Ru1–Ru(s)": [2.5, 2.73, 2.78], "C2–Ru(s)": [2.19], "H3–Ru(s)": [1.76, 1.93]}, "own_bonds_Å": {"Ru1–C2": 1.99, "Ru1–C5": 2.13, "C2–C5": 1.46, "Ru1–C7": 2.19, "C5–C7": 1.43, "Ru1–C9": 2.18, "C7–C9": 1.42}, "bader_charge_e": 0.5, "bader_charges_e": {"Ru1": 0.7, "C2": -0.26, "C5": -0.08, "C7": -0.07, "C9": -0.14}, "work_function_eV": {"the_layer_alone": 6.48, "with_it": 5.06}, "wavenumbers_cm-1": "796i 79 99 155 158 170 214 351 366 419 525 601 656 707 738 837 862 891 935 980 1032 1054 1136 1200 1352 1386 1412 1457 3001 3027 3067 3087 3110", "to_the_nearest_spectators_Å": ["Ru1–O(l) 2.08", "H6–O(l) 2.15", "H3–O(l) 2.42"], "structure_Å": "Ru1 0.00 0.00 2.05; C2 -1.89 -0.61 2.19; H3 -3.01 0.02 1.16; H4 -2.16 -1.62 2.53; C5 -1.79 0.55 3.07; H6 -2.34 1.47 2.89; C7 -0.74 0.56 4.04; H8 -0.48 1.52 4.50; C9 0.13 -0.56 4.15; H10 -0.26 -1.59 4.13; H11 1.07 -0.43 4.68; Ru(s) -1.76 -0.45 0.01; Ru(s) -0.37 1.85 0.01; Ru(s) 0.98 -0.42 -0.21; Ru(s) -4.44 -0.44 -0.04; O(l) 0.80 -1.76 1.30; O(l) -1.74 2.65 1.19; O(l) -4.38 -1.97 1.22"}}, "notes": ["Ru(CH2CHCHCH)* is bound differently on the clean face (Ru to 3 Ru; C to 3 Ru; H to 1 Ru; C to 1 Ru), so the two faces' values are of unlike states.", "The two faces' tops are bound in unlike ways, so their difference includes a change of path."], "run_times": ["a search for a fragment's layers with the learned potential PET-MAD (82 atoms): 707 s on 16 vCPUs (AMD EPYC).", "anneals by molecular dynamics, and relaxations with a learned potential, and not DFT (76 atoms): 113 s on one shared H100.", "relaxations with a learned potential, and not DFT (76 atoms): 1 s on one shared H100.", "rev-vdW-DF2 relaxation of a slab in our DFT code, 4 runs (76 atoms): 34 to 38 s each on 16 vCPUs (AMD EPYC).", "rev-vdW-DF2 single point on a slab in our DFT code, with a search for lower electronic states, 4 runs (76 to 87 atoms): 18 to 617 s each on 16 vCPUs (AMD EPYC, Intel Xeon).", "a search for a fragment's poses with the learned potential PET-MAD (75 atoms): 792 s on 16 vCPUs (AMD EPYC).", "a search for a step's saddles with the learned potential PET-MAD, 3 runs (75 to 87 atoms): 327 to 1,639 s each on 16 vCPUs (AMD EPYC).", "a search for a fragment's poses among spectators with the learned potential PET-MAD (87 atoms): 242 s on 16 vCPUs (AMD EPYC).", "rev-vdW-DF2 search for a saddle and its ends in our DFT code, with the learned potential PET-MAD choosing the steps, 3 runs (87 atoms): 1,234 to 2,188 s each on 16 vCPUs (Intel Xeon).", "r²SCAN+rVV10 single point on a slab in our DFT code, with a search for lower electronic states, 2 runs (76 to 87 atoms): 155 to 543 s each on 16 vCPUs (AMD EPYC, Intel Xeon).", "optB88-vdW single point on a slab in our DFT code, with a search for lower electronic states, 2 runs (76 to 87 atoms): 57 to 255 s each on 16 vCPUs (AMD EPYC, Intel Xeon).", "RPBE single point on a slab in our DFT code, with a search for lower electronic states, 2 runs (76 to 87 atoms): 37 to 72 s each on 16 vCPUs (AMD EPYC).", "rev-vdW-DF2 force constants of an adsorbate by finite differences in our DFT code, 2 runs (87 atoms): 655 to 884 s each on 16 vCPUs (AMD EPYC, Intel Xeon)."]}